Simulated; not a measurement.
{"formula": "CsYTe3O8", "space_group": "R-3", "property": "relaxed structure and formation energy", "method": {"name": "r²SCAN", "program": "our DFT code", "known_error": "On oxides and halides in our tests, it missed measured formation enthalpies by 0.07 eV per atom and volumes by 1% on average. Its competing phases and elements may have used any of our builds. Put on one zero, their energies agreed within 0.13 meV per atom in nine of ten, but about one magnetic run in fifty ended in another state."}, "notes": ["A learned potential took the relaxation's first steps, and DFT finished it. No distortion of lower symmetry was looked for, except any that an order of spins or orbitals brings, so the crystal may be unstable against one.", "The values with spin–orbit coupling rest on a further run, with no atom moved. All the others leave it out. In our tests on six compounds, our DFT code and VASP differed by 0.01 eV per atom on average in the coupling's effect on the formation energy.", "The hull is built from a list of measured and predicted phases of these elements, in the same method. Most of those were relaxed by a learned potential and then loosely by DFT, which in a few left the potential's cell as it was.", "In our tests the cohesive energies of 22 transition metals missed by 0.4 eV per atom on average, and a compound carries its elements' errors in proportion.", "A label such as Y1 counts that element's sites, in the structure's order.", "The formation energy is relative to bcc Cs, hcp Y (ferromagnetic in r²SCAN, unlike the real metal; the moments lower that metal by about 40 meV per Y atom), trigonal Te and O₂ molecules.", "Our list of phases has no other structure of this formula, so none was compared.", "The gap in r²SCAN is typically 20 to 30% too narrow, by our tests."], "values": {"formation_energy_eV_per_atom": -1.82, "energy_above_hull_meV_per_atom": 0, "cohesive_energy_eV_per_atom": 4.46, "band_gap_eV": 3.85, "gap_is_direct": false, "least_direct_gap_eV": 3.9, "density_g_per_cm3": 5.37, "volume_Å3_per_atom": 17.44, "magnetic_order": "none", "formation_energy_with_spin_orbit_eV_per_atom": -1.807, "band_gap_with_spin_orbit_eV": 3.81, "least_direct_gap_with_spin_orbit_eV": 3.87, "dimensions_of_bonding": 3, "is_polar": false, "nearest_neighbours_Å": {"Te–O": 1.85, "Y–O": 2.26, "Cs–O": 3.11}, "neighbours": {"Cs": "13 O at 3.11 to 3.75 Å", "Y1": "6 O at 2.29 Å [YO₆ octahedron, angles 86 to 94°]", "Y2": "6 O at 2.26 Å [YO₆ octahedron]", "Te": "4 O (2 at 1.85 to 1.87 and 2 at 2.14 to 2.15 Å, the nearest two 100° apart)", "O1": "3 Te at 2.14 Å and 1 Cs at 3.46 Å", "O2": "3 Te at 2.15 Å", "O3": "1 Te at 1.87 Å, 1 Y at 2.29 Å and 1 Cs at 3.27 Å", "O4": "1 Te at 1.85 Å, 1 Y at 2.26 Å and 3 Cs (1 at 3.11, 1 at 3.70 and 1 at 3.75 Å)"}, "lowest_mixture_of_other_formulas": [{"formula": "CsY(TeO3)2", "space_group": "Pnma", "share_of_atoms": 0.385, "formation_energy_eV_per_atom": -2.027, "structure_is_by_analogy": true}, {"formula": "Y2Te4O11", "space_group": "C2/c", "share_of_atoms": 0.327, "formation_energy_eV_per_atom": -1.995, "structure_is_from": "the Materials Project"}, {"formula": "Cs2Te4O9", "space_group": "I-42d", "share_of_atoms": 0.288, "formation_energy_eV_per_atom": -1.327, "structure_is_from": "the Materials Project"}], "energy_above_that_mixture_meV_per_atom": -6}, "measured": ["Measured at 298 K: a = 7.377 Å and c = 28.933 Å (Kim et al., Inorganic Chemistry, 2014; COD 4341956). The relaxed volume is 0.2% smaller. In the measured cell, the relaxed fractional coordinates put every atom within 0.05 Å of its measured place.", "Measured: volume 17.48 Å³/atom (298 K, diffraction)."], "structure": {"cell": {"a": 7.341, "c": 29.149}, "sites": [["Cs", "6c", 0, 0, 0.1422], ["Y", "3a", 0, 0, 0], ["Y", "3b", 0, 0, 0.5], ["Te", "18f", 0.0011, 0.4972, 0.9402], ["O", "6c", 0, 0, 0.261], ["O", "6c", 0, 0, 0.383], ["O", "18f", 0.0062, 0.2486, 0.9515], ["O", "18f", 0.0413, 0.5244, 0.1227]], "relaxed_in": "r²SCAN", "before_relaxation": {"source": "a measured one from the Crystallography Open Database", "space_group": "R-3", "cell": {"a": 7.377, "c": 28.933}, "sites": [["Cs", "6c", 0, 0, 0.1426], ["Y", "3a", 0, 0, 0], ["Y", "3b", 0, 0, 0.5], ["Te", "18f", 0.0017, 0.4951, 0.94], ["O", "6c", 0, 0, 0.2593], ["O", "6c", 0, 0, 0.3819], ["O", "18f", 0.0063, 0.2477, 0.9513], ["O", "18f", 0.0424, 0.5274, 0.1228]]}}, "notes_on_the_results": {"notes": ["Through its 6 O, each Y shares corners with 6 Te. Through its 4 O, Te shares corners with 2 Y and 4 Te (Te–O–Te 117 to 118°). That count leaves out Cs.", "The relaxed crystal is itself among the listed phases, and the Materials Project or the COD lists a sample in its space group.", "No moments survive from a start with parallel spins.", "The band gap is indirect, from a point near k = (0, 0.39, 0.55) to a point near k = (0.65, −0.29, 0.49). The least direct gap lies at a point near k = (0.48, −0.19, 0.17). Here k is in the reciprocal axes of the conventional cell."]}, "run_times": {"relaxation_and_ground_state": ["Our DFT code, r²SCAN single point, 2 runs (26 atoms): 5 s (16 k-points) and 13 s (25 k-points, spin-polarised) on 4 vCPUs (AMD EPYC).", "Our DFT code, r²SCAN single point (26 atoms, 81 k-points): 9 s on 16 vCPUs (AMD EPYC).", "Our DFT code, r²SCAN relaxation (26 atoms, 25 k-points, 6 steps): 6 s on 16 vCPUs (AMD EPYC).", "Our DFT code, r²SCAN single point with band energies, 3 runs (26 atoms, 25 k-points): from 7 s (bands at 45 k-points) to 9 s (bands at 52 k-points) on 16 vCPUs (AMD EPYC), summing to 24 s.", "Our DFT code, r²SCAN+SOC single point with band energies (26 atoms, 16 k-points, bands at 12 k-points): 11 s on 16 vCPUs (AMD EPYC).", "Together these used 15 vCPU-minutes."]}}